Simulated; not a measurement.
{"formula": "Pd4Ge3Si", "space_group": "Pm", "property": "electric field gradients and quadrupole couplings", "method": {"name": "r²SCAN", "program": "our DFT code", "known_error": "In our tests on 74 crystals, 83 quadrupole couplings of various elements lay typically 10% from the measured ones, and within 25% four times in five, though small ones can be far off."}, "notes": ["The gradients are for atoms at rest. Vzz is the tensor's principal value of largest size. A coupling is the size of eQVzz/h, for the isotope's tabulated quadrupole moment Q (Stone, IAEA, INDC(NDS)-0833, 2021). A site's number counts its element's sites in the structure's order."], "caution": "Some of these results are doubtful; see the notes after them.", "structure": {"cell": {"a": 5.725, "b": 3.536, "c": 6.244, "beta": 90.06}, "sites": [["Pd", "1a", 0, 0, 0], ["Pd", "1a", 0.4842, 0, 0.1139], ["Pd", "1b", 0.0018, 0.5, 0.6057], ["Pd", "1b", 0.4942, 0.5, 0.4849], ["Ge", "1a", 0.3143, 0, 0.7228], ["Ge", "1a", 0.8132, 0, 0.3759], ["Ge", "1b", 0.6813, 0.5, 0.8787], ["Si", "1b", 0.1816, 0.5, 0.2245]], "relaxed_in": "r²SCAN", "starting_structure": "a calculated one from the Open Quantum Materials Database"}, "values": {"sites": {"Pd1": {"Vzz_1e21_V_per_m2": 3.29, "asymmetry": 0.45, "isotope": "105Pd", "quadrupole_coupling_size_MHz": 52.5, "highest_NQR_line_MHz": 15.2}, "Pd2": {"Vzz_1e21_V_per_m2": 2.31, "asymmetry": 0.4, "isotope": "105Pd", "quadrupole_coupling_size_MHz": 36.9, "highest_NQR_line_MHz": 10.8}, "Pd3": {"Vzz_1e21_V_per_m2": 2.78, "asymmetry": 0.64, "isotope": "105Pd", "quadrupole_coupling_size_MHz": 44.4, "highest_NQR_line_MHz": 12.5}, "Pd4": {"Vzz_1e21_V_per_m2": 2.54, "asymmetry": 0.65, "isotope": "105Pd", "quadrupole_coupling_size_MHz": 40.6, "highest_NQR_line_MHz": 11.4}, "Ge1": {"Vzz_1e21_V_per_m2": -5.95, "asymmetry": 0.42, "Vzz_axis": "towards a neighbouring Pd", "isotope": "73Ge", "quadrupole_coupling_size_MHz": 28.2, "highest_NQR_line_MHz": 4.64}, "Ge2": {"Vzz_1e21_V_per_m2": -6.37, "asymmetry": 0.22, "Vzz_axis": "towards a neighbouring Pd", "isotope": "73Ge", "quadrupole_coupling_size_MHz": 30.2, "highest_NQR_line_MHz": 5.01}, "Ge3": {"Vzz_1e21_V_per_m2": -7.01, "asymmetry": 0.32, "Vzz_axis": "towards a neighbouring Pd", "isotope": "73Ge", "quadrupole_coupling_size_MHz": 33.2, "highest_NQR_line_MHz": 5.49}, "Si": {"Vzz_1e21_V_per_m2": -2.61, "asymmetry": 0.47}}}, "ground_state": {"method": "r²SCAN", "program": "our DFT code", "energy_above_hull_meV_per_atom": 30, "magnetic_order": "none"}, "notes_on_the_results": {"notes": ["By Löwdin's projections, Ge1's p orbital along the axis of Vzz holds 0.97 electrons, and the two across it 0.87 each on average; Ge2's p orbital along the axis of Vzz holds 0.97 electrons, and the two across it 0.87 each on average; Ge3's p orbital along the axis of Vzz holds 0.98 electrons, and the two across it 0.87 each on average. These counts move charge from anions to cations, so they compare only between sites with like neighbours, and to about 0.03 electron. In our tests an imbalance of under 0.2 electron followed the gradient poorly.", "The gradient at Pd1, Pd2, Pd3 and Pd4 is what is left of large parts that cancel. In our repeats of gradients over 0.3 × 10²¹ V/m² that passed our other checks, our DFT code's and VASP's sizes differed by over a quarter at 3 of 36 sites of Pd and 12 of 55 of Pt.", "At Pd1, Pd2, Pd3, Pd4 and Si, a coarser mesh of k-points may change the gradient by up to a quarter, or by 0.04 × 10²¹ V/m² where it is small."]}, "run_times": {"this_property": ["Our DFT code, r²SCAN single point with electric field gradients, 2 runs (8 atoms): 29 s (1,430 k-points) and 60 s (3,060 k-points) on 16 vCPUs (AMD EPYC).", "Our DFT code, r²SCAN single point (8 atoms, 672 k-points): 23 s on 16 vCPUs (AMD EPYC).", "Together these used 30 vCPU-minutes."]}}